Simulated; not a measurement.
{"formula": "LaPdHg", "space_group": "P-62m", "property": "Bader charges", "method": {"name": "r²SCAN, with Bader's analysis of the density", "program": "our DFT code", "known_error": "In our tests on over 100 crystals, our DFT code's and VASP's mean charges of an element differed by 0.01 e in the median, and by about 0.3 e at most, in perchlorates, where our DFT code's match a calculation with all the electrons."}, "notes": ["Sites are numbered by element in the order of the structure's list, and are given only where an element's atoms differ by 0.05 e or more.", "A Bader charge is not an oxidation state: in a salt it's usually smaller, and in an alloy it also counts how the atoms share the space.", "Our own script averages the atoms' charges, and gives any maximum of the density on a bond between two like atoms of a non-metal or metalloid to those atoms.", "Electrons between the atoms, as in an electride, count as an atom's unless the density has a maximum there.", "The values leave out spin–orbit coupling."], "caution": "The crystal's structure or ground state is in some doubt; see the notes after the results.", "structure": {"cell": {"a": 7.821, "c": 4.04}, "sites": [["La", "3f", 0.4013, 0, 0], ["Pd", "1a", 0, 0, 0], ["Pd", "2d", "1/3", "2/3", 0.5], ["Hg", "3g", 0.7413, 0, 0.5]], "relaxed_in": "r²SCAN", "starting_structure": "a calculated one from the Materials Project"}, "values": {"mean_charges_e": {"La": 1.51, "Pd": -0.91, "Hg": -0.59}, "charges_of_unlike_sites_e": {"Pd1": -0.57, "Pd2": -1.08}, "mean_basin_volumes_Å3": {"La": 22.3, "Pd": 23.2, "Hg": 25.9}}, "ground_state": {"method": "r²SCAN", "program": "our DFT code", "energy_above_hull_meV_per_atom": 0, "magnetic_order": "none"}, "notes_on_the_results": {"notes": ["The remaining notes are on the crystal's structure and ground state.", "Learned potentials relaxed some other structures of this formula and put them higher, and DFT didn't calculate them, so one may still be lower."]}, "run_times": {"this_property": ["Our DFT code, r²SCAN single point with Bader charges (9 atoms, 588 k-points): 43 s on 4 vCPUs (AMD EPYC)."]}}